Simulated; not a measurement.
{"title": "F₂ breaking the Si–Si back bond of (*GeH)(*Si)₂SiH, on Si₀.₅Ge₀.₅(100)-(2×1), with one H on each dimer atom, at site 6", "sort": "cleavage of a back bond", "process": "chemical etching, by neutral molecules or atoms in a vacuum, with no ions, light or solvent", "equation": "(*GeH)(*Si)₂SiH + F₂(g) → (*GeH)(*Si)SiHF + *SiF", "notation": "A star marks an atom that is bound to the rest of the solid, a dot a dangling bond, and (g) one molecule or atom in the gas.", "surface": "Si₀.₅Ge₀.₅(100)-(2×1), with one H on each dimer atom.", "molecules": ["F₂, fluorine"], "series": [{"series": "A molecule breaks one of a surface atom's bonds (the proton's relay: none; the surface: Si₀.₅Ge₀.₅(100)-(2×1), with one H on each dimer atom; the site: 6; the bond: to *Si (a back bond); the atom's end groups: H; the atom's bonds to the solid: 3)", "what_changes": "the etchant", "here": "F₂"}, {"series": "A molecule breaks one of a surface atom's bonds (the etchant: F₂; the proton's relay: none; the surface: Si₀.₅Ge₀.₅(100)-(2×1), with one H on each dimer atom; the site: 6; the atom's end groups: H; the atom's bonds to the solid: 3; the kind of bond: one to the solid)", "what_changes": "the bond", "here": "to *Si (a back bond)"}, {"series": "A molecule breaks one of a surface atom's bonds (the etchant: F₂; the proton's relay: none; the atom's end groups: H; the atom's bonds to the solid: 3; the kind of bond: one to the solid)", "what_changes": "the surface and its site, and where an atom has unlike bonds the one that breaks", "here": "Si₀.₅Ge₀.₅(100)-(2×1), with one H on each dimer atom; site 6; (*GeH)(*Si)₂SiH; bond to *Si (a back bond)"}], "method": {"slab": "The slab was cut from the bulk crystal, with 7 atomic layers and an H-capped back. The lowest 2 layers and their H are held. For this record DFT relaxed all but the 32 held atoms of the slab's 80 (Ge₂₈Si₂₈H₂₄), in a periodic cell of 11.07 by 11.07 Å at 90° (1.22 nm²) that is 22.5 Å high. The cell's sides and the held atoms' places were set beforehand, with our DFT code, another plane-wave PAW code.", "dft": "Plane-wave PAW DFT in VASP 6.6.1, with a cutoff of 500 eV, a 2×2 mesh of k-points shifted from Γ by 0.5 and 0.5 of a step, Gaussian smearing of 0.01 eV and a dipole correction. Each gas is one molecule in a box, at the same cutoff. The PAW datasets are VASP's F_GW_new, Ge_GW, H_GW and Si, whose projectors are applied in real space on slabs. Structures were converged on r²SCAN+rVV10's own forces, to 0.03 eV/Å unless a doubt says otherwise, by our optimiser, in which a learned potential only chooses the next point. Each energy is then a single point from a fresh start, with its total moment held at a whole number. Where a closed shell on a slab had orbitals that polarise easily, or a narrow gap, a start with opposed moments was tried too, and a triplet if that won, if the gap was narrow or, in r²SCAN+rVV10, if one atom had filled and empty levels close together. A molecule with a small gap was tried at other total moments. Other methods began from r²SCAN+rVV10's moments, and on a slab kept an open shell's total. The lowest state is given, and that search can miss a lower one. The values in HSE06-D3(BJ), rev-vdW-DF2 and RPBE are such single points on r²SCAN+rVV10's structures, and not those methods' own minima or saddles. RPBE has no dispersion term, so can put a state that dispersion binds, as it does a large adsorbed molecule, far too high. Short launches in RPBE start each run, seed its spins, and print the charges of r²SCAN+rVV10's orbitals, which they then hold still. Their energies and forces, of which VASP can warn, aren't used. HSE06's exact exchange is on VASP's coarser grid (PRECFOCK = Fast), which by an estimate puts about 1% of such cases off by 0.02 to 0.05 eV, or over 10% of a small value.", "search": "Paths were searched with the potential PET-MAD (PET-MAD-S 1.6, learned from r²SCAN without spin), with D3(BJ) added. From 2 choices of reacting atoms it relaxed 80 poses with the bonds half made, tried to climb from 16 of them to saddles, and drove the bonds from 26 other starts, and found 0 paths. A path, or another reaction altogether, may exist. Beside those counts, a second search from 39 new starts, with another learned potential, offered DFT no further path. Paths that begin after some other reaction were refused. That was so for 12 of the first search's tries, so another reaction may come first. Products with no other broken bond were also sought from every side of the bond. A further try sought open lines along which to lead the etchant to the bond, but none looked promising in PET-MAD, so DFT followed none.", "zero_point_terms": "They are harmonic, from the vibrations of 12 atoms at and around the reacting bonds, with all the others held. DFT's are from central differences of 0.03 Å, which soften the turning of an X–H, so that a free H₂'s or HF's reads up to about 200i cm⁻¹. "}, "known_errors": ["Where 17 saddles from the same search were set against experiments, mostly for small molecules on silicon and metals, r²SCAN+rVV10's energy from the gas was off by 0.38 eV on average (70% of their mean size), and too low in 16. Against seven measured activation energies of eliminations from silanes, halodisilanes and germanes in the gas, r²SCAN+rVV10 with zero-point terms was off by 0.18 eV on average (8%), and missed our mark on the changes between like reactions (0.28 eV off, or about 100% of their mean size). On those molecules ωB97M-V (7%) and CCSD(T) (5%) met our marks. The highest step of one atom's removal didn't predict the measured activation energies of eight whole etches of Si and SiO₂, and missed our mark. Three of those, all by halogens or their atoms, had a stage for which no path to a stable product was found, and the other five were off by 0.8 eV on average (about 80%). These checks, and any counts of repeated searches, are from calculations in our DFT code, another code. The quickest 26 of 28 steps that were searched afresh in both codes had the same sort of outcome, though in one a search found only a part of the path. Their r²SCAN+rVV10 barriers and other energies differed by a mean 0.018 eV (under 2%), and by at most 0.05 eV but for two reaction energies (0.13 and 0.28 eV), whose searches probably found different products. The other 2 weren't compared.", "In a random 44 steps with a whole barrier, a harder search from another seed moved that by a mean 0.04 eV (3%), and lowered no highest saddle by over 0.05 eV, but in two it found only a barrier 0.3 or 0.5 eV (5 or 48%) higher. Of eight with a partial or stray path, it lowered one by 1.05 eV (75% of those barriers' mean). Of 11 with no barrier, it gave a saddle in one. ", "Energies are electronic ones, extrapolated to no smearing, with no zero-point, thermal or entropy terms and no spin–orbit coupling. They hold for this slab and coverage, and the slab's size wasn't varied for this case."], "doubts": ["In this step both of the molecule's halves form new bonds. A step in which one atom is taken and the rest escapes as a radical wasn't searched, and may be easier.", "The alloy is one random arrangement, with each layer half Ge and every dimer Si–Ge, whereas Ge gathers at a real face."], "reacting_bonds": {"mechanism_searched": "The reacting Si atom gains F, and the Si atom from which it parts gains F.", "where_the_product's_search_began": "directly", "bonds_to_form": ["Si55–F81", "Si48–F82"], "bonds_to_break": ["F81–F82", "Si55–Si48"]}, "outcome": "No path for this step was found, so the barrier is unknown. The search ended thus: “The search with the potential found no path.” The product is the lowest that a separate search with the potential found, relaxed by DFT. But a freer search for the etchant's first reaction there, which has a record of its own, did find a path on which this bond parts.", "values": [{"quantity": "barrier", "definition": "No path was found.", "eV": null}, {"quantity": "reaction energy", "definition": "The energy of the surface after the step less that of the reactants apart. It's negative where the step releases energy.", "eV": {"r²SCAN+rVV10": -7.06, "HSE06-D3(BJ)": -6.82, "rev-vdW-DF2": -6.7, "RPBE": -6.16}, "agreement": "The slab's 3 methods with dispersion agree on the sign, and span 0.36 eV, or 5% of r²SCAN+rVV10's value. RPBE, without dispersion, has the same sign as r²SCAN+rVV10.", "zero_point_term_to_add_eV": {"r²SCAN+rVV10": 0.08}}], "states": {"about": "All of these are r²SCAN+rVV10's, unless a key names another method. An atom's number is its place in the cell, and a bonded neighbour is any atom within about 1.3 times the sum of the covalent radii, which at a saddle can be a mere contact. Energies count from the surface before the step, with any arriving gas far away. Stiff vibrations are the harmonic ones above 1300 cm⁻¹, of the atoms around the reacting bonds alone. A slab's gap and edges are those of the whole thin slab at its k-points, surface states and underside included, so they aren't the material's own. Those points omit Γ, so they can overstate even the slab's gap, and serve only to compare states. Where a molecule has no bound empty level, its LUMO is a state of its box. The dipole is the whole cell's, and is positive where its positive end is on top. Bader's charges are left out where their basins were doubtful, and on a slab with covalent bonds between like atoms, where their signs can mislead. Hirshfeld's are on another scale, and are usually several times smaller. ", "in_order": [{"state": "the surface before the step", "is": "a minimum", "lengths_Å": {"Si55–Si48": 2.36}, "stiff_vibrations_per_cm": [2081, 2084, 2156], "bonded_neighbours_Å": {"Si48": "Si35 2.35, Si55 2.36, Si40 2.40, Ge56 2.41", "Si55": "H79 1.49, Si47 2.35, Si48 2.36, Ge54 2.46"}, "hirshfeld_charges_e": {"Si48": 0.0, "Si55": 0.07}, "gap_eV": {"r²SCAN+rVV10": 1.68, "HSE06-D3(BJ)": 2.07}, "band_edges_from_the_vacuum_eV": {"r²SCAN+rVV10": {"highest_filled": -5.06, "lowest_empty": -3.38}, "HSE06-D3(BJ)": {"highest_filled": -5.26, "lowest_empty": -3.19}}, "dipole_e_Å": 0.01}, {"state": "the arriving gas", "is": "a molecule of F₂", "lengths_Å": {"F81–F82": 1.4}, "bonded_neighbours_Å": {"F81": "F82 1.40", "F82": "F81 1.40"}, "hirshfeld_charges_e": {"F81": 0.0, "F82": 0.0}, "homo_lumo_gap_eV": {"r²SCAN+rVV10": 4.66, "HSE06-D3(BJ)": 7.13}}, {"state": "the surface after the step", "is": "a minimum", "energy_eV": -7.06, "lengths_Å": {"Si55–F81": 1.6, "Si48–F82": 1.63, "F81–F82": 2.51, "Si55–Si48": 3.88}, "stiff_vibrations_per_cm": [2070, 2103, 2130], "bonded_neighbours_Å": {"Si48": "F82 1.63, Si40 2.35, Si35 2.35, Ge56 2.39", "Si55": "H79 1.50, F81 1.60, Si47 2.41, Ge54 2.42", "F81": "Si55 1.60", "F82": "Si48 1.63"}, "hirshfeld_charges_e": {"Si48": 0.16, "Si55": 0.25, "F81": -0.2, "F82": -0.16}, "gap_eV": {"r²SCAN+rVV10": 1.72, "HSE06-D3(BJ)": 2.13}, "band_edges_from_the_vacuum_eV": {"r²SCAN+rVV10": {"highest_filled": -5.32, "lowest_empty": -3.59}, "HSE06-D3(BJ)": {"highest_filled": -5.54, "lowest_empty": -3.41}}, "dipole_e_Å": -0.16}]}, "structures": {"about": "Positions in Å of the reacting groups and the atoms that hold them, with the vacuum along +z. The minima and saddles are r²SCAN+rVV10's. The slab is periodic in its plane, so two bonded atoms may be printed a cell apart.", "the surface before the step": "Si35 2.77 -0.01 12.37; Si40 0.04 2.76 12.59; Si47 -1.29 -1.46 13.93; Si48 1.46 1.28 13.83; Ge54 2.26 -2.19 15.14; Si55 0.51 -0.47 15.08; Ge56 3.25 2.17 15.16; H79 0.16 -0.06 16.47", "the surface after the step": "Si35 2.72 -0.03 12.39; Si40 0.05 2.88 12.46; Si47 -1.27 -1.57 14.11; Si48 1.50 1.50 13.69; Ge54 2.41 -2.42 15.24; Si55 0.30 -1.45 15.92; Ge56 3.26 2.20 15.15; H79 -0.16 -2.53 16.84; F81 0.40 -0.18 16.90; F82 0.34 0.79 14.59"}, "run_times": ["search for the step's paths with the learned potential PET-MAD and D3(BJ), 2 runs (82 atoms): 1,100 to 5,912 s each on 16 vCPUs (AMD EPYC).", "starts for a second search with the learned potential PET-MAD and D3(BJ), 2 runs (82 atoms): 202 to 312 s each on 8 vCPUs (AMD EPYC).", "searches for saddles and their ends with a learned potential, and not DFT, 2 runs (82 atoms): 66 to 226 s each on one shared H100.", "search for the lowest product with the learned potential PET-MAD and D3(BJ) (82 atoms): 173 s on 16 vCPUs (Intel Xeon).", "single points of a molecule or a capped cluster in HSE06-D3(BJ), ωB97M-V, r²SCAN+rVV10, in a triple-zeta basis, in PySCF, 2 runs (25 to 27 atoms): 220 to 297 s each on 16 vCPUs (AMD EPYC).", "single points of a molecule or a capped cluster in HSE06-D3(BJ), ωB97M-V, r²SCAN+rVV10, in a triple-zeta basis, in PySCF (2 atoms): 13 s on 8 vCPUs (AMD EPYC).", "search for open lines to the bond with the learned potential PET-MAD and D3(BJ) (82 atoms): 362 s on 16 vCPUs (Intel Xeon).", "search for an intact product with the learned potential PET-MAD and D3(BJ) (82 atoms): 260 s on 16 vCPUs (Intel Xeon)."]}